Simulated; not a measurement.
{"formula": "YVO4", "space_group": "I4_1/amd", "property": "each d shell's own U and V, and the gap and moments with them", "method": {"name": "linear response for U and V, starting from the crystal as relaxed in r²SCAN", "program": "dft", "settings": {"element": "V"}, "run_in": "PBEsol+U+V", "as_run": ["The DFT code calculated U and V by linear response in PBEsol, without spin and with no atom moved, and repeated that until they were self-consistent."], "by_quantity": ["band gap: PBEsol with its own U and V"], "in_general": "U, the repulsion within a d shell, and V, that with the ligands' p shells, come from their occupations' response to shifted levels, self-consistently in PBEsol, on the ground state's structure and magnetic order. A U belongs to its functional and orbitals, here the 2+ ions'. Gaps missed measured ones by 0.7 eV on average. A 3d oxide's valence top can be falsely O p, as in LiCoO₂. The DFT code calculates the states, their responses and each U and V. Our own scripts take means, gaps and orbitals' shares from its outputs, and the middle of any V that it gives only as a range.", "caveats": ["U and V are calculated, but the orbitals on which they act were chosen here partly for giving gaps nearer to some measured ones, perhaps including this crystal's."]}, "notes": ["The DFT code calculated U and V by linear response in PBEsol, without spin and with no atom moved, and repeated that until they were self-consistent."], "values": {"mean_U_by_linear_response_in_eV": 6.28, "mean_V_to_the_ligands_by_linear_response_in_eV": 1.36, "band_gap_by_PBEsol+U+V_in_eV": 3.92, "largest_moment_of_an_atom_by_PBEsol+U+V_in_μB": 0, "d_share_of_the_valence-band_top_by_PBEsol+U+V_in_%": 1}, "structure": {"origin_choice": 2, "cell": {"a": 7.129, "c": 6.284}, "sites": [["Y", "4a", 0, 0.75, 0.125], ["V", "4b", 0, 0.25, 0.375], ["O", "16h", 0, 0.066, 0.2014]], "relaxed_in": "r²SCAN", "starting_structure": "a measured one from the Crystallography Open Database"}, "notes_on_the_results": {"notes": ["U: V 6.28 and Y 3.06 eV. V: V–O 1.36 eV at 1.71 Å; Y–O 1.07 eV at 2.30 Å and 0.85 eV at 2.43 Å.", "Raising the d levels of one V atom drives electrons out of its shell at 0.456 per eV with the potential held, and at 0.124 once the other electrons have responded. U is roughly the difference of those two rates' reciprocals.", "Occupations of the natural d orbitals, out of 1: V, 3.11 electrons, 0.35 × 2, 0.33, 0.27, 0.25 of each spin; Y, 1.20 electrons, 0.16, 0.12 × 3, 0.07 of each spin.", "Band gap: U and V give 3.92 eV, the same U alone gives 3.45 eV, and plain PBEsol gives 2.92 eV.", "Within 0.3 eV of the k-mesh's band edges, the valence band is 98% O p, and the conduction band 71% V d, 21% Y d and 8% O p. Here d is counted on the 2+ ions' orbitals."]}, "run_times": {"this_calculation": ["PBEsol+U+V self-consistent Hubbard parameters by DFPT with ground states and bands (12 atoms, 2×2×2 k-mesh, 4-point q-mesh): 3.2 min on 4 vCPUs (Intel Xeon)."]}}